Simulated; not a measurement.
{"formula": "Sr2Pt4AuSi3", "space_group": "P-4m2", "property": "optical response and colour of a metal", "method": {"name": "r²SCAN", "program": "dft", "known_error": "In our tests on 21 metals, its reflectance near 633 nm missed the measured one by 4 percentage points in the median, but by 19 to 28 in copper, TiN and AuAl₂, and in an earlier test by 38 in VN."}, "notes": ["The spectrum is that of independent particles, without local fields or spin–orbit coupling. The free electrons' damping isn't calculated, but taken as 0.1 eV. The transitions between bands are smeared by 0.1 eV, and their lifetimes, which would smooth peaks and dips, are left out.", "A reflectance is a flat surface's at normal incidence, and the colour is that of its mirror reflection in daylight. They and ε are means over polarisations. The film is free-standing and has that mean ε, and the sunlight is AM1.5G. The sphere is far smaller than the wavelength, and a value for a range is a mean over photon energy. The dip is the lowest clear local minimum from 390 to 750 nm, and its place is only rough.", "The lowest plasmon is taken as the first energy at which ε₁ rises through zero with an ε₂ under 2, or under 5 if that zero is sharp. The strongest peak of energy loss can lie far higher. Over 8 eV ε₁ often grazes zero, so the plasmon can be many eV wide, and another zero could have counted. Its energy hasn't been tested against measurement."], "values": {"unscreened_plasma_energy_of_free_electrons_eV": 4.5, "least_unscreened_plasma_energy_over_polarisations_eV": 2.88, "polarisation_of_plasmon_and_onset": "across c", "lowest_plasmon_eV": 14.04, "interband_onset_eV": null, "reflectance_percent": {"450 nm": 53, "550 nm": 52, "633 nm": 59, "650 nm": 60}, "permittivity_at_633_nm": {"ε1": -6.7, "ε2": 13}, "dip_in_reflectance": {"wavelength_nm": 520, "reflectance_percent": 46}, "interband_ε2": {"0.5 eV": 77, "0.75 eV": 47, "1 eV": 31, "1.25 eV": 22, "1.5 eV": 19, "2 eV": 12, "3 eV": 7.9, "5 eV": 5.4}, "plasmonic_quality_−ε1/ε2_at_633_nm": 0.52, "colour_CIELAB": {"L*": 77, "a*": 6, "b*": 0, "C*": 6}, "sunlight_absorbed_by_an_opaque_piece_percent": 38, "daylight_through_a_10_nm_film_percent": 36, "width_of_hyperbolic_range_eV": 0.0, "absorption_of_a_small_sphere_in_water_um2_per_um3": {"400 to 700 nm": 24, "700 to 1350 nm": 5.9}, "mean_interband_ε2_from_800_to_2500_nm": 36}, "structure": {"cell": {"a": 4.391, "c": 9.948}, "sites": [["Sr", "2g", 0, 0.5, 0.2543], ["Pt", "1a", 0, 0, 0], ["Pt", "1b", 0.5, 0.5, 0], ["Pt", "2g", 0, 0.5, 0.6495], ["Au", "1c", 0.5, 0.5, 0.5], ["Si", "1d", 0, 0, 0.5], ["Si", "2g", 0, 0.5, 0.8845]], "relaxed_in": "r²SCAN", "starting_structure": "a calculated one from the Alexandria database"}, "ground_state": {"method": "r²SCAN", "program": "dft", "energy_above_hull_meV_per_atom": 94, "magnetic_order": "none"}, "notes_on_the_results": {"notes": ["The free electrons' plasma energy is 4.50 eV (5.1 across c and 2.9 along c). The plasmon is given for light polarised across c, where the crystal conducts best. That polarisation's ε₁ first rises through zero at 2.36 eV, but with an ε₂ of 10 that is too damped to count as a plasmon. The lowest zero that is sharp, or has little loss, is the plasmon at 14.04 eV.", "For light polarised across c, the ε₂ of the transitions between bands is already over 1 at 0.3 eV, the lowest energy that is looked at, so no onset is given. A clear window, in which it stays under 1 just above the plasmon, is looked for only where the plasmon lies under 5 eV.", "At 633 nm, by axis, ε is −4.7 + 12i across c and −11 + 15i along c. Depending on the polarisation, it reflects 55% across c and 66% along c, a contrast of 11 points.", "The absorption of a small sphere of it in water has no strong, clear peak between 0.5 and 5 eV, but rises to 56 μm² per μm³ by 5 eV. The sphere's plasmon needs ε₁ near −3.5 and a small ε₂.", "From 6.92 eV to 7.14 eV, ε₁ is negative for one polarisation and positive for another, and that is the widest of several such stretches. But to count as hyperbolic it has to be larger in size than ε₂ in both, and no such range is 0.05 eV wide. Within that stretch it comes nearest at 7.00 eV, where ε is 0.18 + 5.0i across c and −0.39 + 5.8i along c."]}, "run_times": {"this_property": ["r²SCAN single point with independent-particle optics (10 atoms, 294 k-points, 147-point k-mesh for the optics, 152 bands, k·p interpolation between the k-points): 2.8 min on 4 vCPUs (Intel Xeon)."]}}